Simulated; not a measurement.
{"formula": "Ba2Ag3AuZn4", "space_group": "P-4m2", "property": "Bader charges", "method": {"name": "r²SCAN, with Bader's analysis of the density", "program": "our DFT code", "known_error": "In our tests on over 100 crystals, our DFT code's and VASP's mean charges of an element differed by 0.01 e in the median, and by about 0.3 e at most, in perchlorates, where our DFT code's match a calculation with all the electrons."}, "notes": ["Sites are numbered by element in the order of the structure's list, and are given only where an element's atoms differ by 0.05 e or more.", "A Bader charge is not an oxidation state: in a salt it's usually smaller, and in an alloy it also counts how the atoms share the space.", "Our own script averages the atoms' charges, and gives any maximum of the density on a bond between two like atoms of a non-metal or metalloid to those atoms.", "Electrons between the atoms, as in an electride, count as an atom's unless the density has a maximum there.", "The values leave out spin–orbit coupling."], "values": {"mean_charges_e": {"Ba": 1.28, "Ag": -0.6, "Au": -0.92, "Zn": 0.04}, "charges_of_unlike_sites_e": {"Ag1": -0.45, "Ag2": -0.68, "Zn1": -0.02, "Zn2": -0.02, "Zn3": 0.1}, "mean_basin_volumes_Å3": {"Ba": 26.8, "Ag": 25.3, "Au": 27.2, "Zn": 18.6}}, "structure": {"cell": {"a": 4.789, "c": 10.069}, "sites": [["Ba", "2g", 0, 0.5, 0.2464], ["Ag", "1a", 0, 0, 0], ["Ag", "2g", 0, 0.5, 0.6185], ["Au", "1b", 0.5, 0.5, 0], ["Zn", "1c", 0.5, 0.5, 0.5], ["Zn", "1d", 0, 0, 0.5], ["Zn", "2g", 0, 0.5, 0.8846]], "relaxed_in": "r²SCAN", "starting_structure": "a calculated one from the Alexandria database"}, "ground_state": {"method": "r²SCAN", "program": "our DFT code", "energy_above_hull_meV_per_atom": 55, "magnetic_order": "none"}, "repeats": [{"of": "Bader's analysis", "report": ["The program critic2 divided VASP's r²SCAN density of our DFT code's structure among the atoms by Bader's method.", "Bader charges, in e, as each element's mean: Ba +1.28, Ag −0.60, Au −0.91 and Zn +0.04.", "Where an element's atoms differ, their charges by site are: Ag1 −0.45, Ag2 −0.68, Zn1 −0.01, Zn2 −0.01 and Zn3 +0.10."]}], "run_times": {"this_property": ["Our DFT code, r²SCAN single point with Bader charges (10 atoms, 384 k-points): 47 s on 4 vCPUs (AMD EPYC)."]}}